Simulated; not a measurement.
{"formula": "KAgUTe3", "space_group": "Cmcm", "property": "effective masses", "method": {"name": "r²SCAN+rVV10 without spin–orbit coupling or phonons, as the bare bands' conductivity masses, averaged over each edge's carriers at 300 K", "program": "The DFT code and BoltzTraP2 26.3.1", "known_error": "We have no test on magnets or on bands as narrow as its holes', whose masses depend strongly on the functional, and whose real carriers often hop as small polarons."}, "notes": ["A carrier's mass is the harmonic mean over directions.", "The distance to the next band is the least at one k-point, among the states within 0.1 eV of the edge.", "The moments are held in their order, which a real crystal may have lost at 300 K. Another order, even of nearly the same energy, can halve or double a heavy mass.", "In reality an actinide's 5f bands are much changed by spin–orbit coupling and by correlation, which are left out, so the figures for any edge that is made of them are only a rough guide.", "The remaining notes are on the crystal's structure and ground state.", "A partly filled 5f shell has several states in r²SCAN, and a calculation can end in one that is up to 0.1 eV per atom above the lowest, with another gap and another ranking of the magnetic orders.", "The ground state's moments on uranium are the spins alone, without the orbital moments that spin–orbit coupling brings. The real moments on uranium, and their order, may be quite different, or they may vanish.", "With moments on an open 5f shell, the gap in r²SCAN+rVV10 was typically one to two thirds of HSE06's in our tests, both without spin–orbit coupling, which may narrow them.", "With spin–orbit coupling a gap in r²SCAN+rVV10 is usually too narrow, so it needn't be nearer the real one than the gap without.", "r²SCAN+rVV10 can choose the wrong magnetic order, or give one to a crystal that really has none."], "caution": "Some of these results are doubtful; see the notes after them.", "values": {"electron_mass_mₑ": 2.4, "electron_masses_by_direction_mₑ": {"along c": 1.6, "along a": 1.8, "along b": 17}, "electron_density_of_states_mass_mₑ": 3.0, "effective_density_of_conduction_states_at_300_K_per_cm3": 1.3e+20, "distance_to_the_next_conduction_band_of_its_spin_eV": 0.13, "hole_mass_mₑ": 3.3, "hole_masses_by_direction_mₑ": {"along c": 1.2, "along a": 13, "along b": 38}, "hole_density_of_states_mass_mₑ": 6.7, "effective_density_of_valence_states_at_300_K_per_cm3": 4.4e+20, "distance_to_the_next_valence_band_of_its_spin_eV": 0.0}, "structure": {"cell": {"a": 4.424, "b": 15.362, "c": 11.497}, "sites": [["K", "4c", 0, 0.2463, 0.25], ["Ag", "4c", 0, 0.537, 0.25], ["U", "4a", 0, 0, 0], ["Te", "4c", 0, 0.9257, 0.25], ["Te", "8f", 0, 0.364, 0.5499]], "relaxed_in": "r²SCAN+rVV10", "starting_structure": "a calculated one from the Open Quantum Materials Database"}, "ground_state": {"method": "r²SCAN+rVV10", "program": "dft", "energy_above_hull_meV_per_atom": 0, "magnetic_order": "antiferromagnetic"}, "notes_on_the_results": {"notes": ["The gap of these bands, 0.53 eV, is well under HSE06's, 1.45, so their edges may be other states than the real ones, or have other shapes.", "The magnetic cell is twice as large as the crystal's primitive cell. That folds the bands, so the next band can be the same one, brought from another wavevector.", "The remaining notes are on the crystal's structure and ground state.", "The ground state's band edges weren't searched for again with spin–orbit coupling, so its gap with that may be too wide."]}, "run_times": {"this_property": ["r²SCAN+rVV10 single point with band energies, 7 runs (24 atoms, 72 k-points, spin-polarised): from 60 s (bands at 26 k-points) to 10 min (bands at 320 k-points) on 16 vCPUs, summing to 27 min.", "BoltzTraP2, band interpolation and Boltzmann transport (24 atoms, 20 bands, 513 irreducible k-points): 12 s on 4 vCPUs (AMD EPYC).", "Together these used 7.1 vCPU-hours."]}}